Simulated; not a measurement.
{"formula": "NiCoGeO4", "space_group": "P4_122", "property": "band gap", "method": {"name": "HSE06, without phonons or spin–orbit coupling", "program": "dft", "known_error": "In our tests on 44 magnetic insulators of 3d metals, HSE06 missed the measured gap, mostly an edge of absorption, by 0.7 eV on average, and was usually too wide."}, "notes": ["Whether the gap is direct is judged in the zone of the magnetic cell, which is twice as large as the crystal's primitive cell and folds its bands.", "Excitations within a partly filled d shell can absorb light far below this gap.", "The remaining notes are on the crystal's structure and ground state.", "r²SCAN+U can choose the wrong magnetic order, or give one to a crystal that really has none."], "structure": {"cell": {"a": 5.908, "c": 8.252}, "sites": [["Ni", "4a", 0, 0.2517, 0], ["Co", "4c", 0.2478, 0.2478, 0.375], ["Ge", "4b", 0.5, 0.2471, 0], ["O", "8d", 0.0345, 0.2677, 0.7502], ["O", "8d", 0.2686, 0.4805, 0.9813]], "relaxed_in": "r²SCAN+U (U = 2.4 eV on Ni and 2.3 eV on Co)", "starting_structure": "a guess, made by putting other elements into another crystal's structure, and relaxing or resizing it with learned potentials"}, "values": {"band_gap_eV": 3.53, "gap_type": "direct", "least_direct_gap_eV": 3.53, "sizes_of_the_largest_moments_within_atomic_spheres_μB": {"Co": 2.52, "Ni": 1.69}}, "ground_state": {"method": "r²SCAN+U", "program": "dft", "energy_above_hull_meV_per_atom": 0, "band_gap_eV": 2.57, "magnetic_order": "antiferromagnetic"}, "run_times": {"this_property": ["HSE06 single point with band energies (56 atoms, 8 k-points, bands at 2 k-points, spin-polarised): 2.0 min on 32 vCPUs (Intel Xeon)."]}}